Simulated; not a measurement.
{"material": "amorphous SiO₂/largely crystalline HfO₂ with an oxide layer of 75% B and 25% Hg", "family": "dipole layers between amorphous silica and largely crystalline hafnia", "design": {"dopant": "Hg", "codopant": "B", "share": 75}, "added_cations_1e14_per_cm2": {"B": 5.44, "Hg": 1.81}, "method": "Learned potentials made this structure. NEP89 quenched the two films, and PET-MAD relaxed them, and then, with every mass set to 25 u, melted the middle of the stack at 5000 K, held it at 3200 K for 4.5 ps, cooled it to 1400 K in 9 ps and then to 100 K, and relaxed it. r²SCAN at 500 eV (PAW, Γ point, dipole correction) then relaxed it for up to 12 steps, towards 0.12 eV/Å. Atoms tagged 0 stayed where the potentials put them, and those tagged 2 moved as one body. The undoped stacks' and crystalline oxides' values were calculated beforehand in the DFT code, with the same PAW files. A threshold shift is the vacuum step of a blank, which is the same stack with a layer of HfO₂, less this stack's.", "check_against_measurements": "This method missed its check: for six elements, differences between mean shifts were 0.32 V off, where 0.25 was allowed and predicting no change gives 0.44. That supports a large change's direction, and not its size. The other quantities are unchecked. No measured shift was compared for B. No measured shift was compared for Hg.", "limits": "There is no silicon channel, gate metal or fixed charge, and the layer was put at the interface by hand. The potentials have no explicit long-range electrostatics. PET-MAD's energies favour large dipoles more than r²SCAN's do, so it probably exaggerates differences between layers. The slab's free faces can set its gap. The melt's height is fixed by an assumed volume for each oxide, which the added thickness mostly repeats.", "note": "This is one small glass. Its step scatters from glass to glass by 0.6 to 1.2 V, depending on the layer, so only the mean of many is a prediction. A state's shares are as the DFT code divides it among the atoms, and another division would give other shares.", "zero_of_the_shifts": "The blank only adds HfO₂ to HfO₂, which should shift nothing, yet its vacuum step lies 0.26 ± 0.05 V from that of the stack with no layer, for an unknown cause. So the zero of these shifts is unsure by about that much, and those from the blank were mostly more negative than the measured ones.", "threshold_shift_of_all_cells_V": {"mean": -0.563, "standard_error": 0.1, "cells": 96, "mean_from_the_stack_with_no_layer": -0.303}, "r2SCAN": {"vacuum_step_hafnia_less_silica_eV": -0.773, "slab_gap_eV": 3.706, "highest_filled_state_shares": {"O": 0.93, "Si": 0.0, "Hf": 0.06, "B": 0.0, "Hg": 0.01}, "lowest_empty_state_shares": {"O": 0.52, "Si": 0.01, "Hf": 0.16, "B": 0.01, "Hg": 0.3}, "threshold_shift_V": -1.171, "largest_force_left_eV_per_angstrom": 0.076, "dopants": {"B": {"effective_coordination_number": 2.99, "oxygen_bond_angstrom": 1.37, "share_of_its_oxygens_on_Si": 0.59, "share_of_its_oxygens_on_Hf": 0.35}, "Hg": {"effective_coordination_number": 2.34, "oxygen_bond_angstrom": 2.039, "share_of_its_oxygens_on_Si": 0.2, "share_of_its_oxygens_on_Hf": 0.8}}, "Si_O_Si_bridges": 41, "oxygens_on_one_Si": 14, "O_O_bonds": 0}, "structure_from_the_learned_potentials": {"cell_angstrom": [10.5, 10.5, 29.0], "elements": "O O O O O Si Si O Si Si Si Si O O O O O O Si O O O Si O Si Si O Si Si O O O O O O Si O O O O Si O O O O Si Si Si O O O Si Si Si O O O O O O O Si O O O Si O O Si Si O O Hf Hf O Hf Hf O Hf O O O O O Hf O O O O Hf O O Hf Hf Hf Hf Hf O Hf O O Hf Hf O O O O O O O O Hf O O Hf O Hf O O O O O Hf O O Hf O O O O O Hf O O O O Hf O Hf O O O Hf O B O O Hg O O B B O O O O B O O O B B Hg", "tags": "1110001010101101001111000100110001011100111010110101001111011100011100002121211222111211111221211111222121112222222222212111111221222111211212221111111111111111111", "positions_angstrom": [[7.975, 0.42, 10.368], [1.406, 7.618, 10.028], [10.366, 8.145, 13.154], [3.056, 2.138, 5.385], [9.836, 2.84, 7.678], [6.588, 8.017, 8.635], [10.343, 4.408, 12.224], [6.633, 6.939, 7.431], [2.789, 8.227, 9.428], [5.746, 5.693, 6.943], [9.487, 6.726, 13.354], [9.728, 3.36, 6.124], [9.731, 9.053, 10.356], [2.534, 1.962, 14.016], [7.892, 8.933, 8.48], [1.398, 0.623, 12.041], [4.562, 0.267, 6.552], [6.863, 2.815, 7.618], [5.143, 7.882, 11.279], [2.944, 2.18, 10.611], [8.824, 3.887, 12.463], [6.303, 7.559, 10.173], [1.737, 2.535, 6.219], [1.404, 1.349, 7.295], [3.181, 6.99, 6.798], [1.218, 5.983, 10.05], [0.522, 5.616, 8.627], [4.098, 9.515, 7.419], [9.342, 8.581, 11.866], [6.832, 0.84, 15.414], [2.936, 9.624, 8.571], [5.341, 8.984, 8.308], [10.031, 4.957, 6.249], [0.834, 3.16, 11.99], [1.696, 6.51, 6.397], [1.421, 1.955, 11.086], [3.755, 8.433, 10.676], [4.747, 6.476, 11.987], [3.284, 7.019, 8.433], [5.412, 4.876, 8.304], [4.476, 2.414, 11.102], [0.489, 1.69, 9.808], [8.452, 6.571, 14.547], [1.871, 3.975, 6.987], [4.51, 3.834, 11.859], [6.883, 3.196, 6.023], [3.669, 5.229, 11.894], [3.345, 2.203, 15.42], [3.531, 8.483, 6.296], [2.928, 3.624, 16.055], [0.426, 2.668, 5.263], [2.198, 0.491, 13.43], [5.512, 3.273, 8.418], [0.095, 1.511, 8.25], [0.036, 5.42, 10.988], [8.622, 7.101, 11.991], [2.651, 5.363, 10.58], [2.776, 5.107, 13.211], [6.562, 4.777, 5.894], [6.924, 2.985, 14.297], [8.451, 9.797, 12.442], [8.79, 9.955, 9.333], [9.449, 0.382, 8.153], [4.343, 6.039, 6.218], [8.344, 2.953, 5.416], [8.303, 2.715, 13.481], [5.503, 2.62, 9.878], [5.53, 9.214, 12.183], [0.892, 5.282, 7.089], [4.426, 1.811, 6.176], [4.299, 2.592, 7.599], [5.72, 2.302, 5.328], [7.335, 1.811, 23.307], [0.389, 3.444, 19.485], [2.082, 0.668, 23.726], [0.578, 7.979, 19.618], [3.835, 1.818, 23.306], [4.145, 4.426, 17.972], [5.836, 5.809, 17.559], [2.079, 5.921, 23.734], [0.332, 3.071, 21.728], [9.082, 8.361, 23.676], [5.663, 4.542, 20.101], [5.294, 7.218, 18.919], [1.794, 0.406, 18.318], [5.587, 0.667, 23.73], [3.018, 0.871, 16.313], [9.178, 6.402, 16.782], [2.026, 9.682, 20.022], [7.176, 3.344, 19.401], [9.016, 9.128, 20.035], [0.33, 5.596, 21.92], [3.83, 7.071, 23.304], [6.931, 9.412, 15.972], [9.083, 9.729, 22.198], [4.058, 3.186, 19.626], [7.029, 8.306, 19.567], [0.304, 0.683, 16.619], [9.681, 2.317, 16.577], [6.975, 4.266, 17.636], [9.08, 5.919, 23.737], [0.332, 1.814, 23.307], [5.584, 9.732, 22.201], [3.336, 9.325, 17.785], [5.582, 5.923, 23.734], [5.497, 9.464, 20.144], [1.875, 7.937, 15.836], [2.295, 7.091, 19.578], [7.335, 0.346, 21.909], [5.582, 3.11, 23.681], [9.083, 3.106, 23.69], [2.082, 9.735, 22.198], [2.079, 8.362, 23.67], [0.331, 8.322, 21.717], [7.333, 7.068, 23.306], [0.331, 0.349, 21.912], [9.082, 4.478, 22.215], [7.342, 3.069, 21.728], [5.578, 8.364, 23.676], [9.064, 4.041, 20.071], [3.833, 8.323, 21.718], [4.916, 2.225, 15.148], [3.766, 8.4, 19.556], [10.094, 6.402, 18.953], [0.457, 9.034, 17.891], [0.184, 9.264, 15.91], [6.916, 7.048, 16.232], [7.337, 8.318, 21.72], [3.831, 5.596, 21.921], [1.522, 10.045, 14.529], [3.836, 0.349, 21.914], [5.582, 4.484, 22.212], [2.084, 3.109, 23.682], [5.115, 8.908, 15.373], [0.362, 1.482, 19.228], [5.708, 2.051, 19.441], [0.33, 7.07, 23.304], [2.132, 4.159, 20.1], [3.339, 9.398, 15.81], [9.081, 0.662, 23.728], [7.752, 6.584, 18.708], [7.334, 5.595, 21.92], [2.079, 4.482, 22.21], [3.834, 3.071, 21.724], [6.243, 1.99, 14.972], [2.979, 1.785, 18.825], [0.01, 5.466, 13.473], [8.712, 0.404, 19.074], [8.831, 9.112, 15.475], [8.274, 2.057, 17.987], [8.176, 6.662, 15.875], [9.004, 6.417, 18.164], [7.094, 9.377, 17.889], [0.194, 3.654, 17.479], [9.436, 2.481, 14.61], [3.627, 10.15, 13.277], [8.097, 0.422, 11.74], [4.4, 5.58, 16.051], [4.954, 1.057, 11.894], [7.919, 1.544, 12.443], [4.718, 10.311, 12.421], [3.776, 4.536, 16.658], [2.39, 6.504, 14.522]]}, "structure_after_r2SCAN": {"cell_angstrom": [10.5, 10.5, 29.0], "elements": "O O O O O Si Si O Si Si Si Si O O O O O O Si O O O Si O Si Si O Si Si O O O O O O Si O O O O Si O O O O Si Si Si O O O Si Si Si O O O O O O O Si O O O Si O O Si Si O O Hf Hf O Hf Hf O Hf O O O O O Hf O O O O Hf O O Hf Hf Hf Hf Hf O Hf O O Hf Hf O O O O O O O O Hf O O Hf O Hf O O O O O Hf O O Hf O O O O O Hf O O O O Hf O Hf O O O Hf O B O O Hg O O B B O O O O B O O O B B Hg", "tags": "1110001010101101001111000100110001011100111010110101001111011100011100002121211222111211111221211111222121112222222222212111111221222111211212221111111111111111111", "positions_angstrom": [[7.945, 0.485, 10.338], [1.358, 7.704, 9.95], [10.297, 8.259, 13.167], [3.056, 2.138, 5.385], [9.836, 2.84, 7.678], [6.588, 8.017, 8.635], [10.267, 4.592, 12.195], [6.633, 6.939, 7.431], [2.783, 8.238, 9.414], [5.746, 5.693, 6.943], [9.405, 6.855, 13.443], [9.728, 3.36, 6.124], [9.66, 9.088, 10.404], [2.608, 2.157, 13.965], [7.892, 8.933, 8.48], [1.288, 0.816, 12.101], [4.562, 0.267, 6.552], [6.863, 2.815, 7.618], [5.124, 7.939, 11.293], [2.897, 2.258, 10.625], [8.742, 4.086, 12.383], [6.289, 7.611, 10.186], [1.737, 2.535, 6.219], [1.404, 1.349, 7.295], [3.181, 6.99, 6.798], [1.177, 6.078, 10.044], [0.522, 5.616, 8.627], [4.098, 9.515, 7.419], [9.235, 8.669, 11.921], [6.91, 1.086, 15.412], [2.936, 9.624, 8.571], [5.341, 8.984, 8.308], [10.031, 4.957, 6.249], [0.766, 3.356, 11.902], [1.696, 6.51, 6.397], [1.361, 2.091, 11.087], [3.724, 8.434, 10.673], [4.747, 6.535, 12.006], [3.284, 7.019, 8.433], [5.412, 4.876, 8.304], [4.422, 2.508, 11.135], [0.474, 1.735, 9.799], [8.443, 6.701, 14.691], [1.871, 3.975, 6.987], [4.399, 3.918, 11.914], [6.883, 3.196, 6.023], [3.61, 5.346, 11.944], [3.348, 2.452, 15.405], [3.531, 8.483, 6.296], [2.969, 3.906, 15.985], [0.426, 2.668, 5.263], [2.161, 0.686, 13.444], [5.512, 3.273, 8.418], [0.095, 1.511, 8.25], [-0.038, 5.649, 10.998], [8.478, 7.215, 12.114], [2.596, 5.471, 10.621], [2.699, 5.347, 13.251], [6.562, 4.777, 5.894], [6.825, 3.133, 14.129], [8.356, 9.914, 12.448], [8.759, 9.981, 9.339], [9.449, 0.382, 8.153], [4.343, 6.039, 6.218], [8.344, 2.953, 5.416], [8.266, 2.909, 13.414], [5.456, 2.707, 9.91], [5.452, 9.295, 12.182], [0.892, 5.282, 7.089], [4.426, 1.811, 6.176], [4.299, 2.592, 7.599], [5.72, 2.302, 5.328], [7.253, 2.237, 23.366], [0.311, 3.853, 19.523], [2.0, 1.093, 23.785], [0.501, 8.378, 19.705], [3.752, 2.243, 23.365], [4.061, 4.731, 17.974], [5.723, 6.163, 17.67], [1.997, 6.347, 23.793], [0.249, 3.496, 21.786], [9.0, 8.786, 23.734], [5.578, 4.972, 20.107], [5.198, 7.652, 18.957], [1.703, 0.806, 18.371], [5.504, 1.093, 23.788], [2.912, 1.18, 16.33], [9.084, 6.705, 16.937], [1.939, 10.095, 20.077], [7.109, 3.748, 19.46], [8.932, 9.562, 20.091], [0.247, 6.022, 21.978], [3.747, 7.497, 23.363], [6.904, 9.659, 16.018], [9.0, 10.154, 22.256], [3.979, 3.557, 19.678], [6.946, 8.72, 19.635], [0.17, 1.026, 16.66], [9.607, 2.693, 16.596], [6.909, 4.665, 17.684], [8.997, 6.345, 23.796], [0.249, 2.24, 23.366], [5.501, 10.158, 22.26], [3.245, 9.685, 17.856], [5.499, 6.349, 23.792], [5.421, 9.874, 20.197], [1.816, 8.208, 15.873], [2.21, 7.494, 19.69], [7.252, 0.772, 21.968], [5.499, 3.535, 23.74], [9.0, 3.531, 23.748], [1.999, 10.16, 22.256], [1.996, 8.788, 23.729], [0.249, 8.748, 21.776], [7.25, 7.494, 23.365], [0.249, 0.775, 21.97], [8.999, 4.904, 22.273], [7.259, 3.494, 21.787], [5.496, 8.789, 23.735], [8.991, 4.446, 20.12], [3.75, 8.749, 21.776], [4.927, 2.369, 15.214], [3.684, 8.798, 19.637], [9.978, 6.808, 19.103], [0.41, 9.386, 17.949], [0.122, 9.574, 15.987], [6.852, 7.37, 16.291], [7.254, 8.744, 21.778], [3.749, 6.021, 21.98], [1.451, 10.33, 14.589], [3.753, 0.775, 21.972], [5.5, 4.909, 22.27], [2.001, 3.534, 23.74], [5.047, 9.26, 15.436], [0.306, 1.892, 19.286], [5.648, 2.457, 19.534], [0.248, 7.496, 23.362], [2.056, 4.545, 20.145], [3.266, 9.688, 15.909], [8.998, 1.088, 23.786], [7.633, 6.954, 18.833], [7.252, 6.021, 21.979], [1.997, 4.907, 22.269], [3.751, 3.497, 21.783], [6.24, 2.175, 14.931], [2.953, 2.137, 18.841], [-0.073, 5.588, 13.491], [8.627, 0.821, 19.107], [8.8, 9.292, 15.509], [8.216, 2.479, 18.028], [8.114, 6.934, 15.993], [8.889, 6.783, 18.308], [7.073, 9.741, 17.922], [0.151, 4.004, 17.494], [9.356, 2.8, 14.604], [3.524, 10.264, 13.217], [8.09, 0.543, 11.713], [4.335, 5.936, 16.083], [4.933, 1.152, 11.907], [8.029, 1.699, 12.374], [4.646, 10.401, 12.408], [3.747, 4.844, 16.641], [2.336, 6.781, 14.547]]}, "run_times": ["melt and quench of 2 cells with the learned potential PET-MAD, 64 runs (163 atoms): 2,008 to 6,392 s each on 4 vCPUs (AMD EPYC, Intel Xeon).", "r²SCAN relaxation, 120 runs (163 atoms): 135 to 1,587 s each on 16 vCPUs (AMD EPYC, Intel Xeon).", "HSE06 single point, 3 runs (163 atoms): 745 to 1,022 s each on 16 vCPUs (Intel Xeon)."]}